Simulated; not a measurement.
{"formula": "Rb2TiSb2Se6", "space_group": "C2/m", "property": "effective masses", "method": {"name": "r²SCAN+rVV10 without spin–orbit coupling or phonons, as the bare bands' conductivity masses, averaged over each edge's carriers at 300 K", "program": "The DFT code and BoltzTraP2 26.3.1", "known_error": "In our tests against HSE06 with spin–orbit coupling, r²SCAN's mean masses were 8% off for the electrons of 12 semiconductors and 13% off for the holes of nine, which were mostly too light."}, "notes": ["A carrier's mass is the harmonic mean over directions.", "The distance to the next band is the least at one k-point, among the states within 0.1 eV of the edge.", "Spin–orbit coupling on its heavy atoms can change the masses markedly.", "Values are capped at 50 mₑ. A heavier mass is only rough, and the interpolation's noise can make it far too light.", "Coordinates of k are in the reciprocal axes of the conventional cell.", "The remaining notes are on the crystal's structure and ground state.", "Without spin–orbit coupling, a narrow gap in r²SCAN+rVV10 of a compound of Sb, Te, Hg or Tl can be too wide as well as too narrow."], "values": {"electron_mass_mₑ": 2.8, "electron_masses_by_direction_mₑ": {"along a": 1.6, "along b": 2.3, "normal to the ab plane": "over 50"}, "electron_density_of_states_mass_mₑ": 9.5, "effective_density_of_conduction_states_at_300_K_per_cm3": 7.4e+20, "conduction_bottom_at": "zone-boundary point k = (0, 1, 0.5)", "distance_to_the_next_conduction_band_eV": 0.03, "hole_mass_mₑ": 0.24, "hole_masses_by_direction_mₑ": {"along b": 0.13, "along a": 0.23, "normal to the ab plane": 6.0}, "hole_density_of_states_mass_mₑ": 1.0, "effective_density_of_valence_states_at_300_K_per_cm3": 2.6e+19, "valence_top_at": "zone-boundary point k = (0.5, 0.5, 0)", "distance_to_the_next_valence_band_eV": 1.24}, "structure": {"cell": {"a": 6.961, "b": 11.971, "c": 8.366, "beta": 107.38}, "sites": [["Rb", "4g", 0, 0.1741, 0], ["Ti", "2c", 0, 0, 0.5], ["Sb", "4h", 0, 0.3314, 0.5], ["Se", "4i", 0.2389, 0, 0.3143], ["Se", "8j", 0.2225, 0.1522, 0.6886]], "relaxed_in": "r²SCAN+rVV10", "starting_structure": "a calculated one from the Alexandria database"}, "ground_state": {"method": "r²SCAN+rVV10", "program": "dft", "energy_above_hull_meV_per_atom": 20, "magnetic_order": "none"}, "notes_on_the_results": {"notes": ["Electrons, whose edge lies at the zone-boundary point k = (0, 1, 0.5): 1.65 mₑ along a, 2.28 along b and 73 normal to the ab plane, with a harmonic mean of 2.83. Their density-of-states mass, with all bands and valleys, is 9.50 mₑ. At the edge's own wavevector, the next band lies 0.15 eV higher. Among the states within 0.1 eV of the edge, that vertical distance falls to about 0.03 eV."]}, "run_times": {"this_property": ["r²SCAN+rVV10 single point with band energies, 6 runs (11 atoms, 63 k-points): from 10 s (bands at 34 k-points) to 2.1 min (bands at 320 k-points) on 16 vCPUs, summing to 3.8 min.", "BoltzTraP2, band interpolation and Boltzmann transport (11 atoms, 4 bands, 602 irreducible k-points): 25 s on 4 vCPUs (AMD EPYC).", "Together these used 63 vCPU-minutes."]}}